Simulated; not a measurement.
{"what": "The least recoil energy that knocks NH₂ off a surface, as in sputtering and in the ion step of plasma atomic layer etching", "surface": "GaN(10-10), with one NH₂ on each top Ga and one H on each top N", "kick": "It's given to the group NH₂, led by its N, along the outward normal. All its atoms get the same velocity, whereas a real collision usually hits one. Of a recoil of the N alone, only 87% would be the motion of the group as a whole, so its threshold could be quite different.", "series": "Other records change the material, its ending, the modifier, its coverage, the kicked atoms or the angle.", "method": "Born–Oppenheimer molecular dynamics in plane-wave PAW DFT, with r²SCAN in VASP, a cutoff of 400 eV and no dipole correction. It has Γ alone, Gaussian smearing of 0.08 eV, whose free energy it follows, and the PAW files Ga_d, H and N.", "search": "The kicked atoms are given one common velocity, and the rest start still, at 0 K. Velocity Verlet moves them on VASP's forces, with no thermostat and a time step that keeps each move under about 0.1 Å. As bonds stretch, the electrons are solved again from spin-polarised starts, and a lower state is taken. A trial near the threshold then goes back to about where that state became the lower. The energy that it still gains is added to the outward motion of the kicked atoms and their ligands. A trial ends once the leading atom has turned back, or has come clear, with whatever it carries, by 2.5 Å more than the covalent radii's sum and at least 4 Å, or by 0.8 Å less once it's over the whole slab and pulled by under 0.2 eV/Å. One that does neither in 1.6 ps or 700 steps, or that nears the slab's next image, counts as not leaving. One that is clear counts as leaving if it has energy to spare. That is its kinetic energy along the normal, less the binding that remains and the numerical drift of the total energy, of which a hot molecule, or one with atoms that weren't kicked, is charged only its rise's share. The binding comes from the slab and the fragment calculated apart, each neutral and as it stands. Kicks are tried until one that takes it off and one that doesn't lie within 6%. That assumes that a stronger kick never does less, which can fail where the atom runs into others or can take them with it. Where that seemed likely, a weaker kick was tried too.", "limits": "This is one site and one direction, and counts only the first flight. What leaves is taken to be neutral, and the electrons stay in their lowest state that was found. Their total spin is free to change, which a real flight may be too quick for, and would then cost more. There are no vibrations, which would spread the threshold, and no spin–orbit coupling, which would lower it for a heavy open-shell atom. It isn't the ion energy at which sputtering begins, since an ion passes on only part of its energy, and that has to be turned outwards.", "check_against_measurements": "Three thresholds in r²SCAN were checked against electron-beam damage. A threshold's largest part is the energy to free an atom, which was checked by 24 elements' cohesive energies, without zero-point or spin–orbit terms. In r²SCAN those are a mean of 0.36 eV (6%) off, and the differences between elements 0.51 eV (25%), of which 94% have the right sign. The three thresholds meet the marks that were set beforehand, and those differences miss theirs, of 20%. Neither check has a surface of this sort, so it's unchecked.", "slab": "Ga₄₈H₃₆N₆₀, over 99 Å². The slab was cut from the bulk crystal, with 4 bilayers and the same ending on its back. That and the lowest 2 bilayers are held. The best arrangements from annealing with the learned potential PET-MAD-S were at most 0.01 eV lower in DFT. Its lattice is r²SCAN+rVV10's, from our DFT code. Its free atoms were relaxed in r²SCAN in VASP, to a largest force of 0.03 eV/Å.", "threshold_in_r²SCAN": {"eV": 4.07, "between_eV": [3.973, 4.192], "found": "where the spare energy vanishes, by interpolation", "the_N_leaves_just_above_it_as": "NH₂", "ratio_to_the_frozen_removal_energy": 1.05}, "the_kicked_atoms": {"about": "In r²SCAN, before the kick. Bonds are judged by distance, up to 1.25 times the covalent radii's sum, but none is counted between a compound's cations, and only one for an H on a non-metal. Bader's charges scatter by about 0.1 e between like atoms.", "kicked_mass_Da": 16.0, "depth_of_the_N_under_the_highest_atom_Å": 0.73, "bonds_to_the_rest_Å": {"N–Ga": [1.89]}, "bonds_within_the_group_Å": {"N–H": [1.02, 1.02]}, "Bader_charges_e": {"the_kicked_N": -1.41, "the_whole_group": -0.57, "mean_of_the_atoms_that_hold_it": {"Ga": 1.63}}, "the_slab's_gap_on_these_k_points_eV": 2.62}, "frozen_removal_energy": {"about": "The energy to take the kicked atoms far away with every atom frozen, theirs and the slab's, as single points on the r²SCAN structure. The slab and the free atoms are each neutral, and each the lowest that a few starting spins led to. The other methods start from r²SCAN's electronic states, and only rVV10 has long-range dispersion. Nothing relaxes, so it's more than a desorption energy.", "eV": {"r²SCAN": 3.87, "r²SCAN+rVV10": 4.0, "PBEsol": 4.24, "RPBE": 3.46, "HSE06": 3.92}, "the_methods": "agree that it costs energy", "spread_eV": 0.78, "spread_%_of_r²SCAN's": 20.1, "moments_in_r²SCAN_μB": {"free NH₂": 1, "the slab that is left": 1.0}}, "trials_in_r²SCAN": [{"kick_eV": 3.973, "outcome": "NH₂ comes clear, but would fall back", "after_fs": 178, "steps_calculated": 123, "highest_rise_of_the_group's_centre_Å": 3.02, "kinetic_energy_along_the_normal_eV": 0.0, "binding_that_remains_eV": 0.06, "spare_eV": -0.1, "gained_by_changes_of_spin_state_eV": 0.02, "drift_of_the_total_energy_%_of_the_kick": 1.2}, {"kick_eV": 4.192, "outcome": "NH₂ leaves", "after_fs": 98, "steps_calculated": 70, "highest_rise_of_the_group's_centre_Å": 3.02, "kinetic_energy_along_the_normal_eV": 0.24, "binding_that_remains_eV": 0.06, "spare_eV": 0.14, "gained_by_changes_of_spin_state_eV": 0.02, "drift_of_the_total_energy_%_of_the_kick": 0.9}, {"kick_eV": 5.711, "outcome": "NH₂ leaves", "after_fs": 61, "steps_calculated": 45, "highest_rise_of_the_group's_centre_Å": 3.35, "kinetic_energy_along_the_normal_eV": 1.76, "binding_that_remains_eV": 0.02, "spare_eV": 1.72, "gained_by_changes_of_spin_state_eV": 0.02, "drift_of_the_total_energy_%_of_the_kick": 0.3}], "the_slowest_flight_that_left": {"about": "In r²SCAN, after the kick of 4.192 eV. The rise, the kinetic energy and the pull are along the normal, for the centre of mass of the kicked atoms with any ligands that hung on them, less any that have broken away. Their moment is that within the PAW spheres, which hold only part of it.", "columns": ["fs", "rise_Å", "kinetic_energy_eV", "the_cell's_potential_energy_eV", "pull_back_eV_per_Å", "moment_μB"], "rows": [[7.94, 0.53, 3.07, 1.11, 2.96, 0.0], [16.9, 1.01, 1.78, 2.25, 2.35, 0.0], [30.4, 1.53, 0.87, 3.11, 1.08, 0.4], [48.4, 2.03, 0.51, 3.55, 0.47, 0.54], [70.9, 2.53, 0.32, 3.73, 0.26, 0.58], [97.9, 3.02, 0.24, 3.83, 0.07, 0.6]], "hardest_pull_eV_per_Å": 2.96, "at_a_rise_of_Å": 0.53, "as_NH₂_comes_clear": {"angle_from_the_normal_deg": 26, "kinetic_energy_of_its_sideways_motion_eV": 0.06, "kinetic_energy_of_its_rotation_and_vibration_eV": 0.02, "kinetic_energy_of_the_slab_eV": 0.08, "largest_move_of_an_atom_of_the_slab_Å": 0.51}}, "tests_of_the_method": {"The frozen removal energy in r²SCAN on a shifted 2×2 mesh": {"eV": 3.92, "difference_eV": 0.05, "difference_%": 1.4}}, "structure": {"about": "In Å, with atoms counted from 0.", "cell": [[10.845, 0.0, 0.0], [-4.937, 9.095, 0.0], [0.0, 0.0, 28.1]], "symbols": ["Ga", "Ga", "Ga", "Ga", "Ga", "Ga", "N", "N", "N", "N", "N", "N", "Ga", "Ga", "Ga", "Ga", "Ga", "Ga", "N", "N", "N", "N", "N", "N", "Ga", "Ga", "Ga", "Ga", "Ga", "Ga", "N", "N", "N", "N", "N", "N", "Ga", "Ga", "Ga", "Ga", "Ga", "Ga", "N", "N", "N", "N", "N", "N", "Ga", "Ga", "Ga", "Ga", "Ga", "Ga", "N", "N", "N", "N", "N", "N", "Ga", "Ga", "Ga", "Ga", "Ga", "Ga", "N", "N", "N", "N", "N", "N", "Ga", "Ga", "Ga", "Ga", "Ga", "Ga", "N", "N", "N", "N", "N", "N", "Ga", "Ga", "Ga", "Ga", "Ga", "Ga", "N", "N", "N", "N", "N", "N", "N", "H", "H", "N", "H", "H", "N", "H", "H", "N", "H", "H", "N", "H", "H", "N", "H", "H", "H", "H", "H", "H", "H", "H", "N", "H", "H", "N", "H", "H", "N", "H", "H", "N", "H", "H", "N", "H", "H", "N", "H", "H", "H", "H", "H", "H", "H", "H"], "positions": [[4.186, 2.227, 4.309], [1.718, 6.775, 4.31], [6.978, 3.742, 4.309], [4.51, 8.29, 4.309], [-1.074, 5.258, 4.31], [1.394, 0.711, 4.309], [3.276, 3.966, 4.448], [0.807, 8.513, 4.448], [6.068, 5.481, 4.448], [8.537, 0.934, 4.448], [-1.985, 6.997, 4.448], [0.484, 2.45, 4.448], [4.341, 5.326, 5.312], [6.809, 0.778, 5.312], [-3.712, 6.842, 5.312], [-1.244, 2.294, 5.312], [-0.92, 8.357, 5.312], [1.548, 3.81, 5.312], [3.407, 7.013, 5.274], [5.876, 2.466, 5.274], [6.199, 8.529, 5.274], [8.668, 3.982, 5.274], [3.084, 0.95, 5.274], [0.615, 5.498, 5.275], [5.582, 3.03, 7.106], [3.113, 7.577, 7.106], [8.374, 4.546, 7.106], [5.905, 9.093, 7.105], [0.321, 6.062, 7.106], [2.79, 1.514, 7.105], [4.654, 4.746, 7.127], [7.122, 0.198, 7.128], [-3.399, 6.261, 7.127], [-0.93, 1.714, 7.127], [-0.607, 7.777, 7.128], [1.862, 3.23, 7.127], [5.744, 6.064, 8.048], [8.213, 1.517, 8.047], [-2.309, 7.58, 8.048], [0.16, 3.033, 8.048], [5.421, 0.001, 8.048], [2.952, 4.549, 8.048], [4.813, 7.777, 8.031], [7.282, 3.229, 8.032], [1.697, 0.198, 8.031], [-0.771, 4.745, 8.031], [4.49, 1.714, 8.031], [2.021, 6.261, 8.031], [6.976, 3.786, 9.875], [4.508, 8.334, 9.874], [-1.077, 5.302, 9.874], [1.392, 0.755, 9.874], [1.716, 6.818, 9.874], [4.184, 2.27, 9.874], [6.045, 5.502, 9.888], [8.514, 0.955, 9.888], [-2.008, 7.018, 9.888], [0.461, 2.47, 9.888], [0.784, 8.534, 9.888], [3.253, 3.986, 9.888], [7.141, 6.813, 10.826], [9.609, 2.266, 10.826], [-0.912, 8.329, 10.826], [1.556, 3.781, 10.826], [6.817, 0.75, 10.826], [4.349, 5.297, 10.826], [-4.636, 8.532, 10.806], [-2.168, 3.985, 10.807], [3.093, 0.953, 10.806], [0.624, 5.501, 10.806], [5.885, 2.469, 10.806], [3.417, 7.016, 10.807], [-2.477, 4.565, 12.631], [-0.009, 0.017, 12.631], [0.315, 6.08, 12.631], [2.784, 1.533, 12.631], [3.107, 7.596, 12.631], [5.576, 3.049, 12.631], [7.437, 6.263, 12.663], [9.905, 1.715, 12.663], [-0.616, 7.778, 12.663], [1.852, 3.231, 12.663], [7.113, 0.199, 12.663], [4.644, 4.747, 12.663], [-2.301, 7.547, 13.637], [0.167, 3.0, 13.637], [0.491, 9.063, 13.638], [2.96, 4.516, 13.637], [8.22, 1.484, 13.637], [5.752, 6.031, 13.637], [1.715, 0.179, 13.521], [-0.754, 4.726, 13.522], [4.507, 1.694, 13.522], [2.038, 6.242, 13.522], [7.299, 3.21, 13.522], [4.831, 7.758, 13.522], [-1.998, 6.887, 15.384], [-2.03, 7.6, 16.11], [-2.716, 6.2, 15.626], [0.471, 2.339, 15.384], [0.44, 3.053, 16.11], [-0.248, 1.653, 15.627], [0.795, 8.401, 15.384], [5.704, 0.018, 16.111], [0.077, 7.716, 15.627], [3.264, 3.854, 15.384], [2.546, 3.168, 15.627], [3.235, 4.567, 16.11], [8.525, 0.824, 15.384], [8.491, 1.537, 16.11], [7.807, 0.136, 15.626], [6.056, 5.371, 15.384], [6.023, 6.084, 16.111], [5.338, 4.684, 15.626], [1.529, 0.56, 14.459], [-0.939, 5.107, 14.459], [4.321, 2.076, 14.459], [1.852, 6.623, 14.459], [7.113, 3.59, 14.459], [4.645, 8.138, 14.459], [4.237, 1.899, 2.471], [4.947, 2.454, 2.001], [4.32, 0.944, 2.148], [1.769, 6.446, 2.472], [2.476, 7.002, 2.0], [1.854, 5.49, 2.149], [7.03, 3.414, 2.471], [7.739, 3.969, 2.0], [7.113, 2.458, 2.148], [4.561, 7.962, 2.471], [5.27, 8.517, 2.001], [4.644, 7.007, 2.148], [-1.023, 4.93, 2.472], [-0.313, 5.485, 2.001], [-0.94, 3.975, 2.149], [1.445, 0.383, 2.471], [2.153, 0.94, 2.0], [-3.407, 8.523, 2.148], [3.125, 4.248, 3.479], [0.656, 8.796, 3.479], [5.918, 5.764, 3.479], [8.385, 1.216, 3.479], [-2.136, 7.279, 3.479], [0.332, 2.733, 3.479]], "held_atoms": [0, 1, 2, 3, 4, 5, 6, 7, 8, 9, 10, 11, 12, 13, 14, 15, 16, 17, 18, 19, 20, 21, 22, 23, 24, 25, 26, 27, 28, 29, 30, 31, 32, 33, 34, 35, 36, 37, 38, 39, 40, 41, 42, 43, 44, 45, 46, 47, 120, 121, 122, 123, 124, 125, 126, 127, 128, 129, 130, 131, 132, 133, 134, 135, 136, 137, 138, 139, 140, 141, 142, 143], "kicked_atoms": [96, 97, 98], "direction_of_the_kick": [0, 0, 1], "moves_of_over_0.2_Å_by_the_end_of_the_trial_at_4.192_eV": {"N 96": [0.11, 0.67, 3.01], "H 97": [-0.65, 0.37, 2.81], "H 98": [1.01, 0.47, 3.27], "H 104": [-0.15, 0.17, 0.14], "H 112": [0.48, -0.14, -0.06]}}, "run_times": ["r²SCAN relaxation in VASP (144 atoms): 846 s on 32 vCPUs (Intel Xeon).", "single point in VASP (r²SCAN), 7 runs (141 to 144 atoms): 130 to 566 s each on 32 vCPUs (AMD EPYC, Intel Xeon).", "single points of a free atom or molecule in VASP, in several spin states (r²SCAN), 4 runs (3 atoms): 31 to 50 s each on 16 vCPUs (AMD EPYC, Intel Xeon).", "a leg of a r²SCAN trajectory in VASP, 8 runs (144 atoms): 1,287 to 4,751 s each on 32 vCPUs (AMD EPYC, Intel Xeon).", "single points in VASP (r²SCAN, r²SCAN+rVV10, PBEsol, RPBE), 2 runs (141 to 144 atoms): 261 to 479 s each on 32 vCPUs (AMD EPYC).", "single points of a free atom or molecule in VASP, in several spin states (r²SCAN, r²SCAN+rVV10, PBEsol, RPBE) (3 atoms): 55 s on 16 vCPUs (AMD EPYC).", "r²SCAN single point in VASP, with Bader's charges by critic2 (144 atoms): 120 s on 32 vCPUs (AMD EPYC).", "single points in VASP (r²SCAN, HSE06), 2 runs (141 to 144 atoms): 1,090 to 3,373 s each on 32 vCPUs (AMD EPYC, Intel Xeon).", "single points of a free atom or molecule in VASP, in several spin states (r²SCAN, HSE06) (3 atoms): 61 s on 16 vCPUs (AMD EPYC)."]}